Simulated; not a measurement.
{"formula": "CrSnIrO6", "space_group": "P4_2nm", "property": "lattice thermal conductivity", "of": {"temperature_K": 600}, "method": {"name": "the phonons' Boltzmann equation with three-phonon, four-phonon and isotope scattering but none by spins, and wave-like tunnelling between branches, on forces from r²SCAN+U", "program": "The DFT code, phono3py 4.13 and FourPhonon 1.3, with our own scripts for the force constants", "known_error": "In our test of r²SCAN near 300 K on 44 crystals that are bonded in three dimensions, it lay typically 13% above single crystals' measured values and 50% above polycrystals', and one in ten was off by a factor of 2. None of those was a metal or a magnet, or held hydrogen."}, "notes": ["The conductivity is a mean over directions, for the perfect lattice as it is at 0 K, whether or not that survives to this temperature.", "The force constants were fitted to the forces in 78 randomly displaced supercells, without the long-range forces of Born charges, for which the crystal's gap in r²SCAN+U is too narrow.", "The forces are those of the ferrimagnetic state that was calculated, at 0 K. Heat that the spins carry is left out, and so is their scattering of phonons. That scattering would lower the lattice's part, above all where the spins are disordered. In our test at 300 K, MnF₂, MnO and MnTe, and NiO and Fe₂O₃ with a U, came out at 0.7 to 1.4 times their measured conductivities, but Cr₂O₃ at 3.4 times.", "The strongest bonds set the cubic forces' share, which says little of a loosely held atom.", "The carriers' medians are weighted by the heat that each mode carries, and that of the free path needn't be the product of the other two. These medians follow whichever modes still carry the heat, so more scattering can raise them.", "Branches are counted from the lowest at each wavevector.", "The phonons' mesh has 405 wavevectors, and a listed mode's share of the heat is that of all its equivalent wavevectors together. The modes nearest Γ also stand for the longer waves that the mesh misses, so their shares, and those of the lowest frequencies, depend on the mesh.", "Tunnelling between branches is in the conductivity, and is left out of the shares of the heat and of the medians.", "The crystal is taken as perfectly ordered, and any mixing of its elements on one kind of site, as in a solid solution, would usually lower the conductivity, and greatly if their masses differ widely.", "The heat capacity and the diffusivity too are the vibrations' alone.", "Wavevectors q are in the reciprocal axes of the conventional cell.", "The values leave out spin–orbit coupling.", "The remaining notes are on the crystal's structure and ground state.", "The magnetic orders were compared without spin–orbit coupling, which is strong on Ir, and can change which is lowest.", "r²SCAN+U can choose the wrong magnetic order, or give one to a crystal that really has none."], "caution": "The crystal's structure or ground state is in some doubt; see the notes after the results.", "values": {"conductivity_W_per_m_K": 14, "conductivity_by_axis_W_per_m_K": {"a": 13, "b": 13, "c": 16}, "isotopically_pure_conductivity_W_per_m_K": 14, "conductivity_in_100_nm_grains_W_per_m_K": 8.2, "conductivity_by_axis_within_one_100_nm_grain_W_per_m_K": {"a": 8.1, "b": 8.1, "c": 8.5}, "frequency_below_which_heat_is_carried_in_100_nm_grains_cm-1": {"50%": 101, "90%": 220}, "percent_of_heat_by_the_lowest_three_branches_in_100_nm_grains": 62, "lattice_thermal_diffusivity_mm2_per_s": 4.0, "isochoric_heat_capacity_MJ_per_m3_K": 3.46, "heat_carriers": {"median_free_path_nm": 53, "median_speed_km_per_s": 3.5, "median_lifetime_ps": 13, "percent_of_heat_capacity_that_carries_half_the_heat": 0.84}, "frequency_below_which_heat_is_carried_cm-1": {"50%": 80, "90%": 168}, "percent_of_heat_by_frequency_cm-1": {"0 to 50": 22, "50 to 75": 24, "75 to 100": 19, "100 to 125": 14, "125 to 150": 8, "150 to 175": 4, "175 to 200": 2, "200 to 225": 2, "225 to 250": 1, "over 250": 4}, "percent_of_heat_by_branch": {"1": 32, "2": 18, "3": 23, "4": 5, "5": 8, "6": 2, "7 to 54": 12}, "modes_that_carry_the_most_heat": [{"branch": 3, "at": "q = (1/9, 0, 1/5)", "equivalent_wavevectors": 8, "frequency_cm-1": 74, "speed_km_per_s": 6.8, "lifetime_ps": 24, "percent_of_heat": 5.3}, {"branch": 3, "at": "q = (0, 0, 1/5)", "equivalent_wavevectors": 2, "frequency_cm-1": 55, "speed_km_per_s": 7.6, "lifetime_ps": 68, "percent_of_heat": 5.0}, {"branch": 1, "at": "q = (1/9, 0, 0)", "equivalent_wavevectors": 4, "frequency_cm-1": 31, "speed_km_per_s": 3.8, "lifetime_ps": 87, "percent_of_heat": 3.8}, {"branch": 3, "at": "q = (1/9, 0, 0)", "equivalent_wavevectors": 4, "frequency_cm-1": 48, "speed_km_per_s": 5.8, "lifetime_ps": 35, "percent_of_heat": 3.6}, {"branch": 1, "at": "q = (1/9, 0, 1/5)", "equivalent_wavevectors": 8, "frequency_cm-1": 39, "speed_km_per_s": 3.5, "lifetime_ps": 51, "percent_of_heat": 3.1}, {"branch": 1, "at": "q = (1/9, 1/9, 1/5)", "equivalent_wavevectors": 8, "frequency_cm-1": 38, "speed_km_per_s": 3.2, "lifetime_ps": 53, "percent_of_heat": 2.4}, {"branch": 1, "at": "q = (2/9, 1/9, 1/5)", "equivalent_wavevectors": 16, "frequency_cm-1": 60, "speed_km_per_s": 4.0, "lifetime_ps": 19, "percent_of_heat": 2.1}, {"branch": 5, "at": "q = (1/9, 0, 2/5)", "equivalent_wavevectors": 8, "frequency_cm-1": 118, "speed_km_per_s": 6.6, "lifetime_ps": 13, "percent_of_heat": 2.1}], "heat_capacity_weighted_anharmonic_linewidth_percent_of_frequency": 1.5, "cubic_forces_at_classical_thermal_displacements_percent_of_harmonic": 19, "four_phonon_percent_of_heat_carrying_phonons_scattering": 4, "tunnelling_percent_of_conductivity": 3}, "structure": {"cell": {"a": 4.579, "c": 9.359}, "sites": [["Cr", "2a", 0, 0, 0], ["Sn", "2a", 0, 0, 0.3311], ["Ir", "2a", 0, 0, 0.6648], ["O", "4c", 0.1847, 0.1847, 0.8332], ["O", "4c", 0.1966, 0.1966, 0.5036], ["O", "4c", 0.1998, 0.1998, 0.1601]], "relaxed_in": "r²SCAN+U (U = 1 eV on Cr)", "starting_structure": "a calculated one from the Alexandria database"}, "ground_state": {"method": "r²SCAN+U", "program": "dft", "energy_above_hull_meV_per_atom": 43, "magnetic_order": "ferrimagnetic"}, "notes_on_the_results": {"notes": ["The conductivity would be 4% higher without four-phonon scattering, and unchanged in the relaxation-time approximation.", "Our own correction for the longest sound waves, which phono3py's mesh samples poorly, gives 13% of the conductivity.", "The grains' walls are taken to scatter every phonon. The conductivity in grains includes 0.40 W/(m K) of tunnelling, which was calculated again with the walls' scattering added to the modes' widths. The values by axis within one grain include tunnelling.", "By the fitted force constants, the lowest optical mode at Γ is 111 cm⁻¹, moving the atoms mostly perpendicular to c, with 51% of its kinetic energy on Sn and 42% on Ir; and the lowest mode of the waves that double the cell, at Z, is 65 cm⁻¹, moving the atoms mostly perpendicular to c, with 41% of its kinetic energy on Ir, 33% on Sn and 17% on O. A mode can be low because its atoms are heavy, so these shares needn't show which atom is held most loosely.", "A separate calculation of its harmonic spectrum, by frozen waves, found no imaginary mode at its own wavevectors.", "The remaining notes are on the crystal's structure and ground state.", "The crystal has moments on Ir, which has no U, and in our tests on such compounds so narrow a gap in r²SCAN+U was typically a seventh of HSE06's."]}, "run_times": {"this_property": ["Drawing of randomly displaced supercells: 3 s on 4 vCPUs (AMD EPYC).", "r²SCAN+U single point, 82 runs (spin-polarised): from 55 s (54 atoms, 36 k-points) to 5.5 min (90 atoms, 4×4×4 k-mesh) on 16 vCPUs (AMD EPYC), summing to 3.1 h.", "phono3py and FourPhonon, phonon Boltzmann transport with three-phonon scattering and randomly sampled four-phonon processes, after a fit of force constants to given forces (18 atoms, 405 three-phonon q-points): 4.0 min on 16 vCPUs (AMD EPYC).", "Together these used 50 vCPU-hours."]}}